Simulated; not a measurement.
{"formula": "AuRhTe4", "space_group": "C2/m", "property": "electric field gradients and quadrupole couplings", "method": {"name": "r²SCAN+rVV10", "program": "dft", "known_error": "These runs use's own PAW data, which differ from the ground state's."}, "notes": ["The gradients are for atoms at rest. Vzz is the tensor's principal value of largest size. A coupling is the size of eQVzz/h, for the isotope's tabulated quadrupole moment Q (Stone, IAEA, INDC(NDS)-0833, 2021). A site's number counts its element's sites in the structure's order.", "Spin–orbit coupling is left out, which can move the gradients at and beside Au and Te. In our tests it moved some heavy elements' by next to nothing, and Bi's in Bi₂Se₃ by over half."], "caution": "Some of these results are doubtful; see the notes after them.", "structure": {"cell": {"a": 12.691, "b": 4.029, "c": 7.208, "beta": 124.33}, "sites": [["Au", "2a", 0, 0, 0], ["Rh", "2d", 0, 0.5, 0.5], ["Te", "4i", 0.1216, 0, 0.7912], ["Te", "4i", 0.3533, 0, 0.6496]], "relaxed_in": "r²SCAN+rVV10", "starting_structure": "a calculated one from the Alexandria database"}, "values": {"sites": {"Au": {"Vzz_1e21_V_per_m2": -24.4, "asymmetry": 0.06, "Vzz_axis": "towards a neighbouring Te", "isotope": "197Au", "quadrupole_coupling_size_MHz": 323, "highest_NQR_line_MHz": 162}, "Rh": {"Vzz_1e21_V_per_m2": 2.05, "asymmetry": 0.07}, "Te1": {"Vzz_1e21_V_per_m2": -5.27, "asymmetry": 0.78}, "Te2": {"Vzz_1e21_V_per_m2": -34.5, "asymmetry": 0.24}}}, "ground_state": {"method": "r²SCAN+rVV10", "program": "dft", "energy_above_hull_meV_per_atom": 24, "magnetic_order": "none"}, "notes_on_the_results": {"notes": ["By Löwdin's projections in the DFT code, Au's d orbitals hold 9.61 electrons, and dxy + dx²−y² − (dxz + dyz)/2 − dz² is +0.10, with z along the axis of Vzz. These counts move charge from anions to cations, so they compare only between sites with like neighbours, and to about 0.03 electron. A positive imbalance makes Vzz more positive, but uneven p orbitals, which aren't counted, often outweigh it.", "The gradient at Au is less sure than the known error says. Those of linear gold(I) were 11 to 38% too small, and those of square-planar gold(III) up to 1.9 mm/s off, most of all where the measured one is near zero.", "At Rh, Te1 and Te2, a coarser mesh of k-points may change the gradient by up to a quarter, or by 0.04 × 10²¹ V/m² where it is small.", "The remaining notes are on the crystal's structure and ground state.", "The crystal lies 24 meV per atom above another structure of this formula, one built by analogy with a form of AuIrTe₄, in space group P2/m."]}, "run_times": {"this_property": ["r²SCAN+rVV10 single point with electric field gradients (6 atoms, 2,560 k-points): 74 s on 16 vCPUs (Intel Xeon).", "r²SCAN+rVV10 single point with electric field gradients on a coarser k-mesh as a check (6 atoms, 1,296 k-points): 96 s on 4 vCPUs (Intel Xeon).", "r²SCAN+rVV10 single point (6 atoms, 576 k-points): 17 s on 16 vCPUs (AMD EPYC).", "Together these used 31 vCPU-minutes."]}}